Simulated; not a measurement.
{"formula": "PdAlCrO6", "space_group": "P4_2nm", "property": "lattice thermal conductivity", "of": {"temperature_K": 300}, "method": {"name": "the phonons' Boltzmann equation with three-phonon, four-phonon and isotope scattering but none by spins, and wave-like tunnelling between branches, on forces from r²SCAN", "program": "The DFT code, phono3py 4.13 and FourPhonon 1.3, with our own scripts for the force constants", "known_error": "In our test of r²SCAN near 300 K on 44 crystals that are bonded in three dimensions, it lay typically 13% above single crystals' measured values and 50% above polycrystals', and one in ten was off by a factor of 2. None of those was a metal or a magnet, or held hydrogen."}, "notes": ["The conductivity is a mean over directions, for the perfect lattice as it is at 0 K, whether or not that survives to this temperature.", "The force constants were fitted to the forces in 78 randomly displaced supercells, without the long-range forces of Born charges, for which the crystal's gap in r²SCAN is too narrow.", "The forces are those of the antiferromagnetic state that was calculated, at 0 K. Heat that the spins carry is left out, and so is their scattering of phonons. That scattering would lower the lattice's part, above all where the spins are disordered. In our test at 300 K, MnF₂, MnO and MnTe, and NiO and Fe₂O₃ with a U, came out at 0.7 to 1.4 times their measured conductivities, but Cr₂O₃ at 3.4 times.", "The strongest bonds set the cubic forces' share, which says little of a loosely held atom.", "The carriers' medians are weighted by the heat that each mode carries, and that of the free path needn't be the product of the other two. These medians follow whichever modes still carry the heat, so more scattering can raise them.", "Branches are counted from the lowest at each wavevector.", "The phonons' mesh has 405 wavevectors, and a listed mode's share of the heat is that of all its equivalent wavevectors together. The modes nearest Γ also stand for the longer waves that the mesh misses, so their shares, and those of the lowest frequencies, depend on the mesh.", "Tunnelling between branches is in the conductivity, and is left out of the shares of the heat and of the medians.", "The grains' walls are taken to scatter every phonon. The values by axis within one grain include tunnelling.", "The crystal is taken as perfectly ordered, and any mixing of its elements on one kind of site, as in a solid solution, would usually lower the conductivity, and greatly if their masses differ widely.", "An element's sites are numbered in the order in which the structure lists them.", "The heat capacity and the diffusivity too are the vibrations' alone.", "Wavevectors q are in the reciprocal axes of the conventional cell.", "The remaining notes are on the crystal's structure and ground state.", "r²SCAN can choose the wrong magnetic order, or give one to a crystal that really has none."], "caution": "The crystal's structure or ground state is in some doubt; see the notes after the results.", "structure": {"cell": {"a": 4.425, "c": 8.781}, "sites": [["Pd", "2a", 0, 0, 0], ["Al", "2a", 0, 0, 0.3319], ["Cr", "2a", 0, 0, 0.6645], ["O", "4c", 0.1863, 0.1863, 0.5001], ["O", "4c", 0.2014, 0.2014, 0.1737], ["O", "4c", 0.1974, 0.1974, 0.8233]], "relaxed_in": "r²SCAN", "starting_structure": "a calculated one from the Alexandria database"}, "values": {"conductivity_W_per_m_K": 27, "conductivity_by_axis_W_per_m_K": {"a": 24, "b": 24, "c": 34}, "isotopically_pure_conductivity_W_per_m_K": 28, "conductivity_in_100_nm_grains_W_per_m_K": 14, "conductivity_by_axis_within_one_100_nm_grain_W_per_m_K": {"a": 13, "b": 13, "c": 15}, "frequency_below_which_heat_is_carried_in_100_nm_grains_cm-1": {"50%": 140, "90%": 299}, "percent_of_heat_by_the_lowest_three_branches_in_100_nm_grains": 62, "lattice_thermal_diffusivity_mm2_per_s": 9.2, "isochoric_heat_capacity_MJ_per_m3_K": 2.99, "heat_carriers": {"median_free_path_nm": 100, "median_speed_km_per_s": 4.6, "median_lifetime_ps": 17, "percent_of_heat_capacity_that_carries_half_the_heat": 0.89}, "frequency_below_which_heat_is_carried_cm-1": {"50%": 95, "90%": 209}, "percent_of_heat_by_frequency_cm-1": {"0 to 50": 12, "50 to 100": 40, "100 to 150": 23, "150 to 200": 14, "200 to 250": 4, "250 to 300": 3, "300 to 350": 2, "over 350": 3}, "percent_of_heat_by_branch": {"1": 34, "2": 19, "3": 24, "4": 3, "5": 7, "6": 2, "7 to 54": 11}, "modes_that_carry_the_most_heat": [{"branch": 3, "at": "q = (0, 0, 1/5)", "equivalent_wavevectors": 2, "frequency_cm-1": 71, "speed_km_per_s": 9.3, "lifetime_ps": 100, "percent_of_heat": 6.6}, {"branch": 3, "at": "q = (1/9, 0, 1/5)", "equivalent_wavevectors": 8, "frequency_cm-1": 97, "speed_km_per_s": 8.4, "lifetime_ps": 29, "percent_of_heat": 5.7}, {"branch": 1, "at": "q = (1/9, 0, 0)", "equivalent_wavevectors": 4, "frequency_cm-1": 41, "speed_km_per_s": 4.9, "lifetime_ps": 120, "percent_of_heat": 4.8}, {"branch": 3, "at": "q = (1/9, 0, 0)", "equivalent_wavevectors": 4, "frequency_cm-1": 62, "speed_km_per_s": 7.3, "lifetime_ps": 39, "percent_of_heat": 3.5}, {"branch": 1, "at": "q = (1/9, 1/9, 1/5)", "equivalent_wavevectors": 8, "frequency_cm-1": 51, "speed_km_per_s": 4.3, "lifetime_ps": 65, "percent_of_heat": 3.0}, {"branch": 1, "at": "q = (1/9, 0, 1/5)", "equivalent_wavevectors": 8, "frequency_cm-1": 51, "speed_km_per_s": 4.5, "lifetime_ps": 50, "percent_of_heat": 2.8}, {"branch": 1, "at": "q = (0, 0, 1/5)", "equivalent_wavevectors": 2, "frequency_cm-1": 38, "speed_km_per_s": 4.9, "lifetime_ps": 140, "percent_of_heat": 2.6}, {"branch": 2, "at": "q = (0, 0, 1/5)", "equivalent_wavevectors": 2, "frequency_cm-1": 38, "speed_km_per_s": 4.9, "lifetime_ps": 140, "percent_of_heat": 2.6}], "heat_capacity_weighted_anharmonic_linewidth_percent_of_frequency": 0.81, "cubic_forces_at_classical_thermal_displacements_percent_of_harmonic": 12, "four_phonon_percent_of_heat_carrying_phonons_scattering": 2, "tunnelling_percent_of_conductivity": 1}, "ground_state": {"method": "r²SCAN", "program": "dft", "energy_above_hull_meV_per_atom": 51, "magnetic_order": "antiferromagnetic"}, "notes_on_the_results": {"notes": ["The conductivity would be 2% higher without four-phonon scattering, and unchanged in the relaxation-time approximation.", "Our own correction for the longest sound waves, which phono3py's mesh samples poorly, gives 15% of the conductivity.", "By the fitted force constants, the lowest optical mode at Γ is 155 cm⁻¹, moving the atoms mostly perpendicular to c, with 100% of its kinetic energy on O (37% on O2 and 32% on O3); and the lowest mode of the waves that double the cell, at Z, is 87 cm⁻¹, moving the atoms mostly perpendicular to c, with 36% of its kinetic energy on Pd, 32% on O (11% on O2 and 11% on O3) and 22% on Cr. A mode can be low because its atoms are heavy, so these shares needn't show which atom is held most loosely.", "A separate calculation of its harmonic spectrum, by frozen waves, found no imaginary mode at its own wavevectors.", "The remaining notes are on the crystal's structure and ground state.", "Without a U, the gap in r²SCAN of a compound with moments on an open d shell can be several times too narrow."]}, "run_times": {"this_property": ["Drawing of randomly displaced supercells: 3 s on 4 vCPUs (AMD EPYC).", "r²SCAN single point, 82 runs (spin-polarised): from 30 s (54 atoms, 36 k-points) to 3.6 min (90 atoms, 4×4×4 k-mesh) on 16 vCPUs, summing to 1.9 h.", "phono3py and FourPhonon, phonon Boltzmann transport with three-phonon scattering and randomly sampled four-phonon processes, after a fit of force constants to given forces (18 atoms, 405 three-phonon q-points): 4.1 min on 16 vCPUs (Intel Xeon).", "Together these used 31 vCPU-hours."]}}